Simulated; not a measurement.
{"formula": "Pb2SiSe4", "space_group": "P2_1/c", "property": "band gap under pressure", "method": {"name": "r²SCAN+rVV10, from cells of slightly less and more volume with the shape and atoms relaxed, at 0 K", "program": "dft", "known_error": "In our tests of r²SCAN on nine mostly stiff crystals without moments, the gap's dE/d ln V was on average 1.0 eV from the measured one and its dE/dP 7 meV per GPa, though a soft crystal's error per GPa can be many times that."}, "notes": ["The slopes leave out spin–orbit coupling, which can change them.", "The remaining notes are on the crystal's structure and ground state.", "Without spin–orbit coupling, the gap in r²SCAN+rVV10 of a compound of Pb, Bi or Po can be far wider than the real one, as it is in PbTe and Bi₂Te₃.", "With spin–orbit coupling a gap in r²SCAN+rVV10 is usually too narrow, so it needn't be nearer the real one than the gap without."], "caution": "The crystal's structure or ground state is in some doubt; see the notes after the results.", "values": {"gap_slope_with_pressure_meV_per_GPa": -184, "gap_slope_with_log_volume_eV": 3.72, "least_direct_gap_slope_with_log_volume_eV": 4.04, "hydrostatic_bulk_modulus_GPa": 20.2}, "structure": {"cell": {"a": 8.557, "b": 7.135, "c": 13.696, "beta": 108.06}, "sites": [["Pb", "4e", 0.0552, 0.1541, 0.3718], ["Pb", "4e", 0.4422, 0.6469, 0.1347], ["Si", "4e", 0.2023, 0.2422, 0.1438], ["Se", "4e", 0.0701, 0.7386, 0.9457], ["Se", "4e", 0.2543, 0.527, 0.7364], ["Se", "4e", 0.2704, 0.0246, 0.7635], ["Se", "4e", 0.3686, 0.2331, 0.5422]], "relaxed_in": "r²SCAN+rVV10", "starting_structure": "a measured one from the Crystallography Open Database"}, "ground_state": {"method": "r²SCAN+rVV10", "program": "dft", "energy_above_hull_meV_per_atom": 0, "band_gap_eV": 1.87, "band_gap_with_spin_orbit_eV": 1.62, "magnetic_order": "none"}, "notes_on_the_results": {"notes": ["With 2% less and more volume (steps of 0.02 in ln V), and the shape and atoms relaxed, the pressure changes by +0.44 and −0.37 GPa, which is a bulk modulus of 20.2 GPa. Each 1% of volume changes a by 0.37%, b by 0.43% and c by 0.19%, and the angles too.", "The r²SCAN+rVV10 gap changes by −75 meV when squeezed and by +74 meV when stretched, so dE/d ln V is 3.72 eV and dE/dP is −184.3 meV per GPa.", "The least direct gap changes by −81 meV when squeezed and by +81 meV when stretched, so its dE/d ln V is 4.04 eV and its dE/dP is −200.1 meV per GPa.", "The remaining notes are on the crystal's structure and ground state.", "The ground state's band edges weren't searched for again with spin–orbit coupling, so its gap with that may be too wide."]}, "run_times": {"this_property": ["r²SCAN+rVV10 relaxation in a fixed cell, 9 runs (28 atoms, 48 k-points): from 41 s (4 steps) to 79 s (6 steps) on 16 vCPUs, summing to 8.7 min.", "r²SCAN+rVV10 single point with band energies, 3 runs (28 atoms, 12 k-points): from 19 s (bands at 23 k-points) to 25 s (bands at 24 k-points) on 16 vCPUs (Intel Xeon), summing to 65 s.", "Together these used 2.6 vCPU-hours."]}}